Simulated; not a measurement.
{"formula": "Cu2GeTe2Se", "space_group": "Imm2", "property": "relaxed structure and formation energy", "method": {"name": "r²SCAN+rVV10", "program": "dft", "known_error": "On compounds with a large volume per atom in our tests, it missed measured formation enthalpies by 0.06 eV per atom and volumes by 1.7% on average. Its competing phases and elements may have used one too. Put on one zero, their energies agreed within 0.13 meV per atom in nine of ten, but about one magnetic run in fifty ended in another state."}, "notes": ["A learned potential took the relaxation's first steps, and DFT finished it. No distortion of lower symmetry was looked for, except any that an order of spins or orbitals brings, so the crystal may be unstable against one.", "The values with spin–orbit coupling rest on a further run, with no atom moved. All the others leave it out.", "The hull is built from a list of measured and predicted phases of these elements, in the same method. Most of those were relaxed by a learned potential and then loosely by DFT, which in a few left the potential's cell as it was.", "In our tests the cohesive energies of 22 transition metals missed by 0.4 eV per atom on average, and a compound carries its elements' errors in proportion.", "The states at the Fermi level are averaged over about 0.1 eV.", "Our list of phases has no other structure of this formula, so none was compared.", "r²SCAN+rVV10 puts Cu's and Ag's filled d levels too high, so such a compound's gap is typically 0.6 to 1.1 eV too narrow, and can close."], "values": {"formation_energy_eV_per_atom": -0.143, "energy_above_hull_meV_per_atom": 30, "cohesive_energy_eV_per_atom": 3.48, "band_gap_eV": 0.0, "states_at_fermi_level_per_eV_per_atom": 0.2, "unenhanced_sommerfeld_coefficient_mJ_per_K2_per_mol_of_atoms": 0.46, "density_g_per_cm3": 6.0, "volume_Å3_per_atom": 24.63, "magnetic_order": "none", "formation_energy_with_spin_orbit_eV_per_atom": -0.14, "band_gap_with_spin_orbit_eV": 0.0, "states_at_fermi_level_with_spin_orbit_per_eV_per_atom": 0.18, "dimensions_of_bonding": 3, "is_polar": true, "nearest_neighbours_Å": {"Cu–Se": 2.39, "Cu–Te": 2.53, "Ge–Se": 2.53}, "neighbours": {"Cu": "1 Se at 2.39 Å and 3 Te (2 at 2.53 and 1 at 2.55 Å) [CuSeTe₃ tetrahedron, angles 105 to 113°]", "Ge": "2 Se at 2.53 Å and 2 Te at 2.60 Å [GeSe₂Te₂ tetrahedron]", "Te": "3 Cu (2 at 2.53 and 1 at 2.55 Å) and 1 Ge at 2.60 Å", "Se": "2 Cu at 2.39 Å and 2 Ge at 2.53 Å"}, "shortest_distances_of_other_pairs_Å": {"Cu–Cu": 3.93, "Cu–Ge": 3.99}, "lowest_mixture_of_other_formulas": [{"formula": "Cu3GeTe4", "space_group": "I-42m", "share_of_atoms": 0.571, "formation_energy_eV_per_atom": -0.117, "structure_is_by_analogy": true}, {"formula": "Cu5Ge2Se7", "space_group": "C2", "share_of_atoms": 0.333, "formation_energy_eV_per_atom": -0.299, "structure_is_by_analogy": true}, {"formula": "GeTe", "space_group": "R-3m", "share_of_atoms": 0.095, "formation_energy_eV_per_atom": -0.069, "structure_is_from": "Alexandria"}], "energy_above_that_mixture_meV_per_atom": 30}, "structure": {"cell": {"a": 4.221, "b": 12.36, "c": 5.664}, "sites": [["Cu", "4d", 0, 0.3411, 0], ["Ge", "2a", 0, 0, 0.013], ["Te", "4d", 0, 0.1711, 0.7449], ["Se", "2b", 0, 0.5, 0.7599]], "relaxed_in": "r²SCAN+rVV10", "before_relaxation": {"source": "a calculated one from the Open Quantum Materials Database", "space_group": "Imm2", "cell": {"a": 4.293, "b": 12.534, "c": 5.792}, "sites": [["Cu", "4d", 0, 0.3401, 0], ["Ge", "2a", 0, 0, 0.015], ["Te", "4d", 0, 0.171, 0.7439], ["Se", "2b", 0, 0.5, 0.7607]]}}, "notes_on_the_results": {"notes": ["The formation energy is relative to fcc Cu, diamond Ge, trigonal Te and trigonal Se.", "No lower state came from starting with parallel spins.", "It has no gap, as the valence and conduction bands overlap, by at least 0.54 eV.", "With spin–orbit coupling it has no gap, as the valence and conduction bands overlap by at least 0.55 eV. Without it there is none, as they overlap by at least 0.54 eV. The two overlaps come from different k-points, so a change in them needn't all be the coupling's."]}, "run_times": {"relaxation_and_ground_state": ["The learned potential PET-MAD, first guess at the structure, which DFT may not use (6 atoms): 11 s on 4 vCPUs (AMD EPYC).", "r²SCAN+rVV10 single point, 5 runs (6 atoms): from 6 s (240 k-points, light settings) to 26 s (576 k-points) on 4 vCPUs, summing to 80 s.", "r²SCAN+rVV10 relaxation (6 atoms, 243 k-points, 6 steps): 45 s on 4 vCPUs (Intel Xeon Platinum 8488C).", "r²SCAN+rVV10 single point with band energies, 4 runs (6 atoms, 320 k-points): from 12 s (bands at 29 k-points) to 2.5 min (bands at 768 k-points) on 4 vCPUs, summing to 3.5 min.", "r²SCAN+rVV10 single point with density of states (6 atoms, 135 k-points, 1,080-point k-mesh for the density of states): 17 s on 4 vCPUs (AMD EPYC).", "r²SCAN+rVV10+SOC single point with density of states (6 atoms, 135 k-points, 1,080-point k-mesh for the density of states): 61 s on 4 vCPUs (AMD EPYC).", "r²SCAN+rVV10+SOC single point with band energies (6 atoms, 135 k-points, bands at 12 k-points): 22 s on 4 vCPUs (AMD EPYC).", "Together these used 30 vCPU-minutes."]}}